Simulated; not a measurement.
{"formula": "Rb2Au2TiS4", "space_group": "P4_2/mcm", "property": "orbital make-up of the electronic states", "method": {"name": "r²SCAN+rVV10, with Löwdin's projections of the states", "program": "our DFT code", "known_error": "In our tests on 61 crystals, our DFT code and VASP agreed within 0.05 eV on a centre and 1 point on a share nine times in ten, but another choice of orbitals often changes a share by 10 to 60% of itself, and typically moves a centre by 0.1 eV, or by 0.3 for an early metal's d and 0.7 for a metal's p."}, "notes": ["Our DFT code projects the states on free atoms' orbitals, made orthogonal by Löwdin's method, and our own script averages over energy, so counts and shares are approximate.", "A shell's centre is the mean energy of the middle 80% of its filled states, over all its element's atoms, and its marks are the means around their 10% and 90% points. Its count includes its share of the bonds, so a formally empty shell has one too.", "Energies are from the valence-band top, and states are counted down to −12 eV, or −17 for Rb 4p, Ti 3d and S 3p. A shell may have gaps between its marks, so its centre is a mean and needn't be a level. Weight in a distant band can pull a mark far out, and the centre too.", "The shares of the highest filled and the lowest empty state are means over any states that are degenerate with them. Those within 0.3 eV can differ, since a flatter band nearby can outweigh that state.", "The rest of the states lies in shells that aren't named, such as most elements' outer s, or in no orbital, as between the atoms. Most metals' empty p shells aren't projected on, so their neighbours' counts and shares take in part of that weight.", "These states are calculated without spin–orbit coupling, which would split Au 5d and Rb 4p.", "The remaining notes are on the crystal's structure and ground state.", "The gap in r²SCAN+rVV10 is typically 20 to 30% too narrow, by our tests."], "values": {"filled_shells": {"Rb 4p": {"electrons_per_atom": 6.0, "centre_eV": -11.48, "lower_mark_eV": -11.6, "upper_mark_eV": -11.3}, "Au 5d": {"electrons_per_atom": 9.6, "centre_eV": -3.99, "lower_mark_eV": -5.6, "upper_mark_eV": -1.5}, "Ti 3d": {"electrons_per_atom": 2.8, "centre_eV": -3.06, "lower_mark_eV": null, "upper_mark_eV": -1.4}, "S 3p": {"electrons_per_atom": 4.8, "centre_eV": -3.39, "lower_mark_eV": -5.7, "upper_mark_eV": -0.9}}, "shares_within_0.3_eV_of_the_valence_band_top_percent": {"S 3p": 63, "Au 5d": 32, "Ti 3d": 1, "the rest": 4}, "shares_within_0.3_eV_of_the_conduction_band_bottom_percent": {"Ti 3d": 55, "S 3p": 17, "Au 5d": 2, "the rest": 26}, "shares_of_the_highest_filled_state_percent": {"S 3p": 65, "Au 5d": 32, "the rest": 3}, "shares_of_the_lowest_empty_state_percent": {"Ti 3d": 66, "S 3p": 13, "Au 5d": 1, "the rest": 21}}, "structure": {"cell": {"a": 5.861, "c": 13.062}, "sites": [["Rb", "4i", 0.2694, 0.2694, 0], ["Au", "4e", 0, 0.5, 0.25], ["Ti", "2b", 0, 0, 0.25], ["S", "8o", 0.2211, 0.2211, 0.3569]], "relaxed_in": "r²SCAN+rVV10", "starting_structure": "a calculated one from the Open Quantum Materials Database"}, "ground_state": {"method": "r²SCAN+rVV10", "program": "our DFT code", "energy_above_hull_meV_per_atom": 44, "magnetic_order": "none"}, "notes_on_the_results": {"notes": ["Part of Ti 3d lies far down, among the s bands, which pull its lower mark down to −7.9 eV, so that isn't given as a value.", "The highest energy at which Rb 4p holds most of the states is −11.28 eV, and the next band begins 4.85 eV above that."]}, "run_times": {"this_property": ["Our DFT code, r²SCAN+rVV10 single point with density of states (18 atoms, 75 k-points, 500-point k-mesh for the density of states): 41 s on 16 vCPUs (AMD EPYC)."]}}